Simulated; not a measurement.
{"series": "Ions by the loss of O from ReO2Clₙ, in the gas", "what_changes": "the number of Cl ligands, n", "about": "These values are gathered from the members' own records, and the series may have further members that aren't given here. A pair of members is compared in the methods that have both. The methods disagree on it if two put it in opposite orders, each by more than any stated margin, and it's otherwise too close to tell if one is within that margin. Signs are counted likewise. A percentage is null where the mean size is within the margin. Agreement between methods doesn't show that they're right.", "quantities": [{"quantity": "the threshold at 0 K of dissociative attachment, with the electron on what is lost, in eV", "methods_and_checks": ["A threshold is the least energy that an electron has to bring for the parts at rest, with no barrier or resonance calculated, and a negative one means that the step gives out energy. Single points in PySCF, in a triple-zeta basis with diffuse functions (quadruple zeta for CCSD(T)), on ωB97X-D3(BJ) structures, with a shared spin–orbit shift and, unless the value is vertical, zero-point energy. A member may never have been made. Each ion has the lowest form that any start reached. Other isomers weren't searched for, and may lie lower. Thresholds of attachment aren't checked against measurements."], "members": [{"member": "e⁻ + ReO2 → ReO + O⁻", "note": "The methods disagree on the spin of ReO: the doublet is lower in r²SCAN-D4, by up to 0.04 eV. The relaxed ReO is taken as the quartet in every method. The methods disagree on the spin of ReO: the sextet is lower in PBE0-D3(BJ) and r²SCAN-D4, by up to 0.15 eV. The relaxed ReO is taken as the quartet in every method. Its own record has more doubts.", "ωB97M-V": 5.16, "PBE0-D3(BJ)": 5.5, "r²SCAN-D4": 5.79, "B2GP-PLYP-D3(BJ)": 5.61, "CCSD(T)": 5.41}, {"member": "e⁻ + ReO2Cl → ReOCl + O⁻", "ωB97M-V": 5.12, "PBE0-D3(BJ)": 5.25, "r²SCAN-D4": 5.52, "B2GP-PLYP-D3(BJ)": 5.65, "CCSD(T)": 5.45}, {"member": "e⁻ + ReO2Cl2 → ReOCl2 + O⁻", "ωB97M-V": 3.96, "PBE0-D3(BJ)": 4.27, "r²SCAN-D4": 4.57, "B2GP-PLYP-D3(BJ)": 4.48, "CCSD(T)": 4.27}, {"member": "e⁻ + ReO2Cl3 → ReOCl3 + O⁻", "note": "ωB97M-V is 0.54 eV from CCSD(T) for this value, so the main value is unsure. CCSD(T) is unsure, since its triples move it by 0.63 eV for this value.", "ωB97M-V": 2.73, "PBE0-D3(BJ)": 3.02, "r²SCAN-D4": 3.44, "B2GP-PLYP-D3(BJ)": 3.53, "CCSD(T)": 3.27}], "agreement": {"margin": 0.05, "all methods": {"on_each_member's_sign": {"agree": 4, "disagree": 0}, "on_each_pair's_order": {"agree": 5, "disagree": 0, "too_close_to_tell": 1}}, "PBE0-D3(BJ) against ωB97M-V": {"on_each_member's_sign": {"agree": 4, "disagree": 0}, "on_each_pair's_order": {"agree": 5, "disagree": 0, "too_close_to_tell": 1}, "mean_difference": 0.267, "mean_absolute_difference_as_percent_of_the_mean_size": 6.3, "mean_absolute_difference_in_changes_between_members_as_percent_of_their_mean_size": 7.7}, "r²SCAN-D4 against ωB97M-V": {"on_each_member's_sign": {"agree": 4, "disagree": 0}, "on_each_pair's_order": {"agree": 5, "disagree": 0, "too_close_to_tell": 1}, "mean_difference": 0.587, "mean_absolute_difference_as_percent_of_the_mean_size": 13.8, "mean_absolute_difference_in_changes_between_members_as_percent_of_their_mean_size": 11.2}, "B2GP-PLYP-D3(BJ) against ωB97M-V": {"on_each_member's_sign": {"agree": 4, "disagree": 0}, "on_each_pair's_order": {"agree": 5, "disagree": 0, "too_close_to_tell": 1}, "mean_difference": 0.575, "mean_absolute_difference_as_percent_of_the_mean_size": 13.6, "mean_absolute_difference_in_changes_between_members_as_percent_of_their_mean_size": 12.5}, "CCSD(T) against ωB97M-V": {"on_each_member's_sign": {"agree": 4, "disagree": 0}, "on_each_pair's_order": {"agree": 5, "disagree": 0, "too_close_to_tell": 1}, "mean_difference": 0.357, "mean_absolute_difference_as_percent_of_the_mean_size": 8.4, "mean_absolute_difference_in_changes_between_members_as_percent_of_their_mean_size": 10.5}}}, {"quantity": "the threshold at 0 K of dissociative ionisation, in eV", "methods_and_checks": ["A threshold is the least energy that an electron has to bring for the parts at rest, with no barrier or resonance calculated, and a negative one means that the step gives out energy. Single points in PySCF, in a triple-zeta basis with diffuse functions (quadruple zeta for CCSD(T)), on ωB97X-D3(BJ) structures, with a shared spin–orbit shift and, unless the value is vertical, zero-point energy. A member may never have been made. Each ion has the lowest form that any start reached. Other isomers weren't searched for, and may lie lower. The check that follows covers only the members that are marked as within it. On 16 measured thresholds of dissociative ionisation (of halomethanes, three hydrides and three carbonyls), ωB97M-V is off by a mean of 0.25 eV (2.1%), which passes the limit of 3% that was set beforehand, as do its trends."], "members": [{"member": "e⁻ + ReO2 → ReO⁺ + O + 2 e⁻", "note": "The methods disagree on the spin of ReO⁺: the triplet is lower in B2GP-PLYP-D3(BJ), by up to 0.37 eV. The relaxed ReO⁺ is taken as the quintet in every method. The methods disagree on the spin of ReO⁺: the singlet is lower in B2GP-PLYP-D3(BJ), by up to 0.14 eV. The relaxed ReO⁺ is taken as the quintet in every method. Its own record has more doubts.", "ωB97M-V": 15.16, "PBE0-D3(BJ)": 15.11, "r²SCAN-D4": 15.51, "B2GP-PLYP-D3(BJ)": 15.66, "CCSD(T)": 15.2}, {"member": "e⁻ + ReO2Cl → ReOCl⁺ + O + 2 e⁻", "note": "CCSD(T) is unsure, since its triples move it by 0.67 eV for this value.", "ωB97M-V": 15.69, "PBE0-D3(BJ)": 15.51, "r²SCAN-D4": 15.85, "B2GP-PLYP-D3(BJ)": 16.08, "CCSD(T)": 15.8}, {"member": "e⁻ + ReO2Cl2 → ReOCl2⁺ + O + 2 e⁻", "note": "The methods disagree on the spin of ReOCl2⁺: the singlet is lower in B2GP-PLYP-D3(BJ), by up to 0.06 eV. The relaxed ReOCl2⁺ is taken as the triplet in every method.", "ωB97M-V": 14.61, "PBE0-D3(BJ)": 14.58, "r²SCAN-D4": 14.9, "B2GP-PLYP-D3(BJ)": 14.96, "CCSD(T)": 14.75}, {"member": "e⁻ + ReO2Cl3 → ReOCl3⁺ + O + 2 e⁻", "ωB97M-V": 13.22, "PBE0-D3(BJ)": 13.2, "r²SCAN-D4": 13.53, "B2GP-PLYP-D3(BJ)": 13.56, "CCSD(T)": 13.51}], "agreement": {"margin": 0.05, "all methods": {"on_each_member's_sign": {"agree": 4, "disagree": 0}, "on_each_pair's_order": {"agree": 6, "disagree": 0}}, "PBE0-D3(BJ) against ωB97M-V": {"on_each_member's_sign": {"agree": 4, "disagree": 0}, "on_each_pair's_order": {"agree": 6, "disagree": 0}, "mean_difference": -0.07, "mean_absolute_difference_as_percent_of_the_mean_size": 0.5, "mean_absolute_difference_in_changes_between_members_as_percent_of_their_mean_size": 6.3}, "r²SCAN-D4 against ωB97M-V": {"on_each_member's_sign": {"agree": 4, "disagree": 0}, "on_each_pair's_order": {"agree": 6, "disagree": 0}, "mean_difference": 0.277, "mean_absolute_difference_as_percent_of_the_mean_size": 1.9, "mean_absolute_difference_in_changes_between_members_as_percent_of_their_mean_size": 7.4}, "B2GP-PLYP-D3(BJ) against ωB97M-V": {"on_each_member's_sign": {"agree": 4, "disagree": 0}, "on_each_pair's_order": {"agree": 6, "disagree": 0}, "mean_difference": 0.395, "mean_absolute_difference_as_percent_of_the_mean_size": 2.7, "mean_absolute_difference_in_changes_between_members_as_percent_of_their_mean_size": 6.5}, "CCSD(T) against ωB97M-V": {"on_each_member's_sign": {"agree": 4, "disagree": 0}, "on_each_pair's_order": {"agree": 6, "disagree": 0}, "mean_difference": 0.145, "mean_absolute_difference_as_percent_of_the_mean_size": 1.0, "mean_absolute_difference_in_changes_between_members_as_percent_of_their_mean_size": 9.8}}}, {"quantity": "the threshold at 0 K of dissociative attachment, with the electron on what remains, in eV", "methods_and_checks": ["A threshold is the least energy that an electron has to bring for the parts at rest, with no barrier or resonance calculated, and a negative one means that the step gives out energy. Single points in PySCF, in a triple-zeta basis with diffuse functions (quadruple zeta for CCSD(T)), on ωB97X-D3(BJ) structures, with a shared spin–orbit shift and, unless the value is vertical, zero-point energy. A member may never have been made. Each ion has the lowest form that any start reached. Other isomers weren't searched for, and may lie lower. Thresholds of attachment aren't checked against measurements."], "members": [{"member": "e⁻ + ReO2 → ReO⁻ + O", "ωB97M-V": 4.93, "PBE0-D3(BJ)": 5.2, "r²SCAN-D4": 5.67, "B2GP-PLYP-D3(BJ)": 5.42, "CCSD(T)": 5.17}, {"member": "e⁻ + ReO2Cl → ReOCl⁻ + O", "ωB97M-V": 4.46, "PBE0-D3(BJ)": 4.63, "r²SCAN-D4": 5.07, "B2GP-PLYP-D3(BJ)": 4.88, "CCSD(T)": 4.62}, {"member": "e⁻ + ReO2Cl2 → ReOCl2⁻ + O", "ωB97M-V": 3.46, "PBE0-D3(BJ)": 3.78, "r²SCAN-D4": 4.34, "B2GP-PLYP-D3(BJ)": 3.95, "CCSD(T)": 3.64}, {"member": "e⁻ + ReO2Cl3 → ReOCl3⁻ + O", "note": "ωB97M-V is 0.57 eV from CCSD(T) for this value, so the main value is unsure. CCSD(T) is unsure, since its triples move it by 0.93 eV for this value.", "ωB97M-V": 1.4, "PBE0-D3(BJ)": 1.85, "r²SCAN-D4": 2.57, "B2GP-PLYP-D3(BJ)": 2.36, "CCSD(T)": 1.97}], "agreement": {"margin": 0.05, "all methods": {"on_each_member's_sign": {"agree": 4, "disagree": 0}, "on_each_pair's_order": {"agree": 6, "disagree": 0}}, "PBE0-D3(BJ) against ωB97M-V": {"on_each_member's_sign": {"agree": 4, "disagree": 0}, "on_each_pair's_order": {"agree": 6, "disagree": 0}, "mean_difference": 0.303, "mean_absolute_difference_as_percent_of_the_mean_size": 8.5, "mean_absolute_difference_in_changes_between_members_as_percent_of_their_mean_size": 7.7}, "r²SCAN-D4 against ωB97M-V": {"on_each_member's_sign": {"agree": 4, "disagree": 0}, "on_each_pair's_order": {"agree": 6, "disagree": 0}, "mean_difference": 0.85, "mean_absolute_difference_as_percent_of_the_mean_size": 23.9, "mean_absolute_difference_in_changes_between_members_as_percent_of_their_mean_size": 15.7}, "B2GP-PLYP-D3(BJ) against ωB97M-V": {"on_each_member's_sign": {"agree": 4, "disagree": 0}, "on_each_pair's_order": {"agree": 6, "disagree": 0}, "mean_difference": 0.59, "mean_absolute_difference_as_percent_of_the_mean_size": 16.6, "mean_absolute_difference_in_changes_between_members_as_percent_of_their_mean_size": 14.0}, "CCSD(T) against ωB97M-V": {"on_each_member's_sign": {"agree": 4, "disagree": 0}, "on_each_pair's_order": {"agree": 6, "disagree": 0}, "mean_difference": 0.288, "mean_absolute_difference_as_percent_of_the_mean_size": 8.1, "mean_absolute_difference_in_changes_between_members_as_percent_of_their_mean_size": 11.1}}}]}